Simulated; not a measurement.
{"formula": "La2ScSbO7", "space_group": "Imma", "property": "spin–orbit splittings at the band edges", "method": {"name": "r²SCAN with spin–orbit coupling", "program": "dft", "known_error": "In our tests on 11 semiconductors with no atom heavier than tellurium, r²SCAN's split-off energies were typically 5% under the measured ones (in Carrier and Wei, arXiv:cond-mat/0403409), while its gaps are usually too narrow, and its spin splittings have had only one test against measurement (Sakano et al., arXiv:1205.3005)."}, "notes": ["The bands, and so the gap, were made self-consistent with spin–orbit coupling, with no atom moved.", "The crystal has an inversion, which with time reversal keeps every level twofold, so no band's spins are split.", "Coordinates of k are in the reciprocal axes of the conventional cell.", "The remaining notes are on the crystal's structure and ground state.", "The gap in r²SCAN is typically 20 to 30% too narrow, by our tests."], "values": {"r²SCAN_gap_without_the_coupling_eV": 3.48, "r²SCAN_gap_with_the_coupling_eV": 3.49, "valence_top_at": "zone-boundary point k = (0, 0, 1)", "conduction_bottom_at": "Γ", "valence_spin_splitting_meV": 0, "valence_spin_splitting_coefficient_α_eV_Å": 0, "conduction_spin_splitting_meV": 0, "conduction_spin_splitting_coefficient_α_eV_Å": 0}, "structure": {"cell": {"a": 7.535, "b": 7.59, "c": 10.664}, "sites": [["La", "4a", 0, 0, 0], ["La", "4c", 0.25, 0.25, 0.25], ["Sc", "4d", 0.25, 0.25, 0.75], ["Sb", "4b", 0, 0, 0.5], ["O", "4e", 0, 0.25, 0.1277], ["O", "4e", 0, 0.25, 0.4323], ["O", "4e", 0, 0.25, 0.8407], ["O", "16j", 0.1926, 0.0371, 0.6239]], "relaxed_in": "r²SCAN", "starting_structure": "a guess, made by putting other elements into another crystal's structure, and relaxing or resizing it with learned potentials"}, "ground_state": {"method": "r²SCAN", "program": "dft", "energy_above_hull_meV_per_atom": 0, "magnetic_order": "none"}, "notes_on_the_results": {"notes": ["Without the coupling, neither edge is a threefold level that lies clear of the other bands, so no split-off energy is given."]}, "run_times": {"this_property": ["r²SCAN+SOC single point with band energies (22 atoms, 3×3×3 k-mesh, with a search for the band edges over many further k-points): 19 s on 16 vCPUs (AMD EPYC)."]}}